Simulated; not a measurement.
{"material": "amorphous B₆₇Si₃₃ oxynitride with 50% N", "nominal_atomic_percent": {"B": 28.73, "N": 28.56, "O": 28.56, "Si": 14.15}, "how_its_cells_were_made": "The learned potential PET-MAD-S 1.6 cooled 6 melts of about 98 atoms (starting temperature 3300 to 4200 K) at 92 to 120 K/ps, with its pressure corrected to DFT's, to 45% of their starting temperature, and then to 300 K in a few ps. VASP, in r²SCAN+rVV10 without spin, then relaxed each glass's atoms and volume at 0 K. Springs kept the hot anions from pairing. So fast a quench leaves more disorder than a real glass has, and the composition may really crystallise or unmix.", "caution": "Some of these results are doubtful; see the notes after them.", "cell": "Number 4 of 6. One cell's values scatter about the glass's.", "atoms_in_the_cell": {"B": 29, "N": 29, "O": 28, "Si": 14}, "structure": {"method": "A learned potential's quench, last relaxed in r²SCAN+rVV10 by our DFT code.", "cubic_cell_side_angstrom": 10.561, "positions_angstrom": {"B": [[5.24, 9.06, 2.09], [8.79, 3.94, 9.28], [8.98, 8.23, 0.77], [9.3, 0.92, 7.17], [8.1, 6.03, 2.54], [5.22, 4.89, 6.56], [7.94, 7.93, 5.11], [4.65, 9.76, 10.26], [3.96, 2.91, 5.9], [5.45, 3.83, 4.35], [6.37, 6.11, 4.57], [1.56, 9.56, 2.26], [3.24, 3.6, 7.97], [3.18, 8.16, 3.38], [7.76, 8.6, 9.19], [2.29, 3.7, 3.79], [7.4, 5.42, 7.81], [7.45, 2.19, 10.45], [0.89, 7.61, 7.42], [6.16, 4.81, 2.38], [7.57, 9.03, 2.9], [10.2, 6.48, 2.06], [2.36, 5.95, 4.4], [2.0, 1.53, 5.06], [1.25, 10.13, 4.06], [9.49, 8.99, 6.71], [5.88, 10.05, 4.44], [9.33, 6.54, 6.71], [3.73, 10.47, 3.77]], "N": [[0.33, 8.92, 7.16], [6.64, 7.31, 5.38], [8.37, 3.3, 10.55], [3.77, 8.68, 9.85], [4.08, 8.23, 2.19], [8.71, 10.18, 6.94], [1.97, 4.72, 4.66], [5.62, 5.01, 5.15], [5.53, 0.9, 7.24], [9.96, 3.75, 8.5], [8.08, 9.1, 1.53], [4.52, 10.15, 4.94], [3.04, 1.78, 6.07], [0.1, 6.4, 7.26], [0.14, 1.17, 7.46], [2.87, 10.06, 7.4], [6.18, 9.41, 3.17], [7.83, 5.05, 9.11], [1.79, 3.84, 7.95], [2.54, 9.62, 3.43], [1.24, 0.29, 5.26], [5.95, 5.69, 7.55], [3.78, 2.72, 9.0], [5.53, 9.65, 0.82], [1.91, 2.26, 3.82], [2.67, 7.21, 4.16], [6.8, 5.91, 3.15], [4.15, 3.95, 6.86], [8.97, 7.81, 6.11]], "O": [[0.43, 10.0, 2.95], [2.17, 7.48, 7.94], [7.16, 7.97, 8.14], [9.31, 6.24, 3.12], [0.62, 5.57, 1.8], [1.78, 9.02, 1.08], [3.23, 3.76, 2.7], [4.82, 2.75, 4.86], [8.21, 1.83, 7.01], [7.47, 1.17, 0.8], [2.2, 4.02, 0.29], [6.51, 2.21, 9.43], [10.07, 7.61, 1.31], [6.05, 4.72, 1.0], [4.59, 0.37, 9.62], [7.37, 9.87, 9.53], [6.91, 0.09, 5.11], [4.69, 8.14, 7.3], [5.83, 3.69, 3.05], [2.73, 6.53, 0.59], [8.35, 5.56, 6.82], [8.72, 8.0, 9.97], [1.26, 1.85, 9.68], [0.7, 5.78, 9.7], [2.96, 1.7, 1.0], [8.31, 8.56, 3.95], [4.11, 0.94, 3.0], [8.23, 5.82, 1.16]], "Si": [[3.12, 8.06, 0.74], [7.19, 0.57, 6.63], [6.07, 7.33, 7.08], [7.46, 4.78, 0.19], [1.2, 10.39, 6.94], [2.58, 2.58, 10.27], [0.62, 2.55, 8.35], [0.55, 5.05, 8.25], [5.15, 1.63, 8.81], [1.54, 5.46, 0.47], [4.04, 0.37, 6.43], [3.36, 8.58, 8.16], [3.09, 2.14, 2.55], [7.13, 10.17, 0.57]]}}, "density": {"method": "The volume that VASP's r²SCAN+rVV10 gave after the learned potential's quench.", "known_error": "It was 4% from the measured density (root mean square) in 45 oxide glasses and dense films.", "g_per_cm3": 2.2}, "thermal_conductivity": {"method": "Calculated by the harmonic theory of Allen and Feldman, in r²SCAN+rVV10 without spin, by our plane-wave PAW DFT code. That relaxed the cell's atoms again at its volume, to 0.003 eV/Å, and found its force constants by perturbation theory, at 500 eV and Γ. They were interpolated to 4×4×4 wavevectors, with the long-ranged forces of the Born charges. A mode's diffusivity sums its couplings to the others by the heat flux, and we gave that sum's delta function a Gaussian's standard deviation of 2.1 meV, which is four spacings of the lower half of the modes. The modes have Bose–Einstein statistics, and the structure is frozen at every temperature. Anharmonicity, the long free paths of sound waves, any electrons' heat and a film's interfaces are left out.", "known_error": "It usually reads low, and it failed its check on films. For about 55 bulk oxide glasses at room temperature, it gave a median 0.8 of the measured value, and 0.65 to 1.1 for eight in ten. About a quarter of those were measured as diffusivities, which we multiplied by our own heat capacities. For 19 oxide and nitride films the median was 0.8 too, but that range was 0.5 to 1.6, and it predicted the changes between one laboratory's films no better than assuming none. In–Zn and In–Ga–Zn oxides read 0.45 to 0.75, and no oxide of Hf or Zr could be checked. Other temperatures are nearly unchecked, and the cold values can be much lower still, as Si₃N₄'s was at 100 K.", "at_300_k_w_per_m_k": 0.895, "along_x_y_and_z_at_300_k_w_per_m_k": [0.87, 0.853, 0.963], "by_temperature_w_per_m_k": {"100 K": 0.35, "150 K": 0.533, "200 K": 0.681, "250 K": 0.8, "300 K": 0.895, "400 K": 1.04, "500 K": 1.13, "600 K": 1.2}}, "dielectric_response": {"method": "Perturbation theory in r²SCAN+rVV10 by our DFT code, on a shifted 2×2×2 mesh, with the ions' part from the harmonic modes at Γ. One soft mode can dominate that part in a cell.", "known_error": "These weren't themselves checked against measurements. In 356 oxide cells both constants were a median 2% above those of a method in VASP, whose static constant erred by about 25% against measured oxides. That one was 1.6 to 1.8 times too high for five of nine films with much La or Zr, and only 0.4 to 0.6 of the four highest measured constants, those of Nb₂O₅, SrTa₂O₆, LaLuO₃ and a bismuth borate.", "electronic_dielectric_constant": 2.85, "static_dielectric_constant": 4.74, "mean_born_charges_e": {"B": 2.08, "N": -2.04, "O": -1.67, "Si": 3.25}}, "notes_on_the_results": {"caution": ["In this cell, as last relaxed in r²SCAN+rVV10 by our DFT code, boron has only two neighbours within 2 Å at 1 of 29 sites. The learned potential's fast quench often leaves such atoms, which a real glass needn't have. In r²SCAN+rVV10, cells with them typically have a harmonic mode at 1,800 to 2,100 cm⁻¹, which cells without them lack."]}, "run_times": ["r²SCAN+rVV10 relaxation, perturbation theory with a field and Allen–Feldman sums in our DFT code (100 atoms): 300 s on 16 vCPUs (AMD EPYC)."]}